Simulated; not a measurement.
{"formula": "AuZnAl", "space_group": "F-43m", "property": "optical response and colour of a metal", "method": {"name": "r²SCAN", "program": "dft", "known_error": "In our tests on 21 metals, its reflectance near 633 nm missed the measured one by 4 percentage points in the median, but by 19 to 28 in copper, TiN and AuAl₂, and in an earlier test by 38 in VN."}, "notes": ["The spectrum is that of independent particles, without local fields or spin–orbit coupling. The free electrons' damping isn't calculated, but taken as 0.1 eV. The transitions between bands are smeared by 0.1 eV, and their lifetimes, which would smooth peaks and dips, are left out.", "A reflectance is a flat surface's at normal incidence, and the colour is that of its mirror reflection in daylight. They and ε are means over polarisations. The film is free-standing and has that mean ε, and the sunlight is AM1.5G. The sphere is far smaller than the wavelength, and a value for a range is a mean over photon energy. The dip is the lowest clear local minimum from 390 to 750 nm, and its place is only rough.", "r²SCAN puts the filled d bands of Au too high, so any transitions from them begin too low, in a true metal by some tenths of an eV.", "The lowest plasmon is taken as the first energy at which ε₁ rises through zero with an ε₂ under 2, or under 5 if that zero is sharp. The strongest peak of energy loss can lie far higher."], "structure": {"cell": {"a": 6.011}, "sites": [["Au", "4a", 0, 0, 0], ["Zn", "4c", 0.25, 0.25, 0.25], ["Al", "4d", 0.75, 0.75, 0.75]], "relaxed_in": "r²SCAN", "starting_structure": "a calculated one from the Open Quantum Materials Database"}, "values": {"unscreened_plasma_energy_of_free_electrons_eV": 8.78, "lowest_plasmon_eV": 3.03, "interband_onset_eV": null, "width_of_clear_window_above_plasmon_eV": 0.0, "reflectance_percent": {"450 nm": 58, "550 nm": 88, "633 nm": 90, "650 nm": 91}, "permittivity_at_633_nm": {"ε1": -20, "ε2": 4.9}, "dip_in_reflectance": {"wavelength_nm": 400, "reflectance_percent": 28}, "interband_ε2": {"0.5 eV": 37, "0.75 eV": 32, "1 eV": 26, "1.25 eV": 19, "1.5 eV": 9.5, "2 eV": 3.6, "3 eV": 4.2, "5 eV": 4.6}, "plasmonic_quality_−ε1/ε2_at_633_nm": 4.1, "colour_CIELAB": {"L*": 95, "a*": -7, "b*": 22, "C*": 23}, "sunlight_absorbed_by_an_opaque_piece_percent": 16, "daylight_through_a_10_nm_film_percent": 47, "absorption_of_a_small_sphere_in_water_um2_per_um3": {"400 to 700 nm": 32, "700 to 1350 nm": 1.2}, "mean_interband_ε2_from_800_to_2500_nm": 25}, "ground_state": {"method": "r²SCAN", "program": "dft", "energy_above_hull_meV_per_atom": 36, "magnetic_order": "none"}, "notes_on_the_results": {"notes": ["With the transitions between bands, the lowest plasmon lies at 3.03 eV, where the mean ε₁ rises through zero and ε₂, with the free electrons' part, is 4.7. With such a loss a zero counts only if its width is under a fifth of its energy, and this one's width is 0.60 eV.", "Up to 8 eV, the mean ε₂ of the transitions between bands has local peaks of 41 at 0.6 eV and 14 at 3.6 eV. It is already over 1 at 0.3 eV, the lowest energy that is looked at, so no onset is given. It is over 1 at the plasmon, so no clear window, in which it would stay under 1, opens there.", "Between 0.5 and 5 eV, a small sphere of it in water absorbs with its most prominent peak at 2.77 eV, where its cross-section for each volume is 85 μm² per μm³ and ε is −3.7 + 3.5i. By 5 eV that cross-section has risen further, to 115. The sphere's plasmon needs ε₁ near −3.5 and a small ε₂."]}, "run_times": {"this_property": ["r²SCAN single point with independent-particle optics (3 atoms, 10×10×10 k-mesh, 35 bands, k·p interpolation between the k-points): 32 s on 4 vCPUs (Intel Xeon)."]}}